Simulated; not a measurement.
{"formula": "YAgMo2O8", "space_group": "P-1", "property": "band gap under pressure", "method": {"name": "r²SCAN, from cells of slightly less and more volume with the shape and atoms relaxed, at 0 K", "program": "dft", "known_error": "In our tests of r²SCAN on nine mostly stiff crystals without moments, the gap's dE/d ln V was on average 1.0 eV from the measured one and its dE/dP 7 meV per GPa, though a soft crystal's error per GPa can be many times that."}, "notes": ["The remaining notes are on the crystal's structure and ground state.", "r²SCAN puts Cu's and Ag's filled d levels too high, so such a compound's gap is typically 0.8 to 1.5 eV too narrow, and can close."], "structure": {"cell": {"a": 5.415, "b": 5.722, "c": 6.156, "alpha": 114.01, "beta": 109.6, "gamma": 96.21}, "sites": [["Ag", "1a", 0, 0, 0], ["Y", "1e", 0.5, 0.5, 0], ["Mo", "2i", 0.2521, 0.7243, 0.5357], ["O", "2i", 0.1186, 0.5081, 0.7017], ["O", "2i", 0.2246, 0.037, 0.7264], ["O", "2i", 0.3056, 0.7393, 0.2739], ["O", "2i", 0.4245, 0.2885, 0.2605]], "relaxed_in": "r²SCAN", "starting_structure": "a calculated one from the Alexandria database"}, "values": {"gap_slope_with_pressure_meV_per_GPa": -126, "gap_slope_with_log_volume_eV": 7.27, "least_direct_gap_slope_with_log_volume_eV": 6.75, "hydrostatic_bulk_modulus_GPa": 57.5}, "ground_state": {"method": "r²SCAN", "program": "dft", "energy_above_hull_meV_per_atom": 37, "band_gap_eV": 2.05, "magnetic_order": "none"}, "notes_on_the_results": {"notes": ["With 2% less and more volume (steps of 0.02 in ln V), and the shape and atoms relaxed, the pressure changes by +1.17 and −1.13 GPa, which is a bulk modulus of 57.5 GPa. Each 1% of volume changes a by 0.62%, b by 0.51% and c by −0.01%, and the angles too.", "The r²SCAN gap changes by −155 meV when squeezed and by +136 meV when stretched, so dE/d ln V is 7.27 eV and dE/dP is −126.4 meV per GPa.", "The least direct gap changes by −141 meV when squeezed and by +129 meV when stretched, so its dE/d ln V is 6.75 eV and its dE/dP is −117.4 meV per GPa.", "The remaining notes are on the crystal's structure and ground state.", "The crystal lies 37 meV per atom above another structure of this formula, one built by analogy with a form of YAgW₂O₈, in space group C2/m."]}, "run_times": {"this_property": ["r²SCAN relaxation in a fixed cell, 11 runs (12 atoms, 294 k-points): from 14 s (2 steps) to 58 s (6 steps) on 16 vCPUs (Intel Xeon), summing to 7.4 min.", "r²SCAN single point with band energies, 3 runs (12 atoms, 64 k-points, bands at 127 k-points): 8 to 10 s each on 16 vCPUs (Intel Xeon), summing to 26 s.", "Together these used 2.1 vCPU-hours."]}}